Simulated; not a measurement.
{"formula": "K2Cu(CO3)2", "space_group": "Fdd2", "property": "surface energy and band edges", "of": {"face": "(1 0 0)", "termination": "O, with KCO at 0.21 Å, O at 0.43 Å and Cu at 1.14 Å beneath it as cut"}, "method": {"name": "r²SCAN on a slab, with HSE06 for the band edges that are marked so", "program": "dft", "known_error": "Magnets with a gap are untested, and on ten faces of other crystals ionisation energies were on average 0.8 eV too low in r²SCAN and 0.4 eV off in HSE06, and up to 1.7 and 1.1 too low."}, "notes": ["The slab was started in the crystal's magnetic order, and no other was tried at the face.", "The band edges are the crystal's own, and leave out the face's states in the gap.", "The moments are sizes, for each element's outermost atoms, however deep those lie. Each is within a sphere whose radius is about 0.4 of its atom's shortest bond, so a change in that bond at the face changes the value by that alone.", "The cut breaks 11.1 K–O (2.76 to 2.97 Å) and 3.7 Cu–O (1.94 Å) bonds per nm², for the two new faces together.", "The slab's atoms weren't shaken in DFT, so any distortion that orders the orbitals at the face may have been missed. In our tests with a U on six faces whose ions have a choice of orbitals, shaking lowered two surface energies, by 12 and 23%.", "The slab is bare and stoichiometric. A learned potential (PET-OMat) chose its cut and starting positions, from which r²SCAN relaxed it, with its middle held. A reconstruction may have been missed.", "The remaining notes are on the crystal's structure and ground state.", "r²SCAN can choose the wrong magnetic order, or give one to a crystal that really has none."], "caution": "The crystal's structure or ground state is in some doubt; see the notes after the results.", "structure": {"cell": {"a": 11.368, "b": 17.724, "c": 6.112}, "sites": [["K", "16b", 0.0801, 0.2003, 0], ["Cu", "8a", 0, 0, 0.3068], ["C", "16b", 0.0816, 0.1268, 0.5096], ["O", "16b", 0.0617, 0.0892, 0.6798], ["O", "16b", 0.0815, 0.0957, 0.3165], ["O", "16b", 0.1, 0.1997, 0.5151]], "relaxed_in": "r²SCAN", "starting_structure": "a measured one from the Crystallography Open Database", "slab": {"atoms": 66, "thickness_A": 17.1, "surface_cell": {"a": 6.11, "b": 9.37, "gamma": 109.0}}}, "values": {"surface_energy_J_per_m2": 0.37, "ionisation_energy_eV": 5.44, "electron_affinity_eV": 3.82, "ionisation_energy_hse06_eV": 6.68, "electron_affinity_hse06_eV": 2.79, "gap_at_face_eV": 1.09, "empty_surface_states_below_conduction_bottom_eV": 0.52, "tensile_surface_stress_averaged_over_directions_N_per_m": 0.2, "outer_atoms_move_out_from_slab_middle_A": {"O": 0.0}, "moment_within_spheres_of_topmost_atoms_μB": {"Cu": 0.57}, "their_moment_within_spheres_in_the_crystal_μB": {"Cu": 0.66}}, "ground_state": {"method": "r²SCAN", "program": "dft", "energy_above_hull_meV_per_atom": 0, "magnetic_order": "ferromagnetic"}, "notes_on_the_results": {"notes": ["The remaining notes are on the crystal's structure and ground state.", "Without a U, the gap in r²SCAN of a compound with moments on an open d shell can be several times too narrow."]}, "run_times": {"this_property": ["The learned potential PET-OMat, first guess at the structure, which DFT may not use (22 atoms): 10 s on 4 vCPUs (AMD EPYC).", "The learned potential PET-OMat, screening and relaxations of candidate slabs, 4 runs: from 4.7 min (at most 96 atoms, 1 face) to 16 min (at most 96 atoms, 13 faces) on 16 vCPUs, summing to 33 min.", "r²SCAN relaxation in a fixed cell, 7 runs (spin-polarised, cell with vacuum): from 53 s (44 atoms, 6 k-points, 7 steps) to 8.0 min (132 atoms, 12 k-points, 7 steps) on 16 vCPUs (AMD EPYC), summing to 21 min.", "r²SCAN single point, 16 runs (spin-polarised): from 19 s (44 atoms, 4 k-points, cell with vacuum) to 14 min (132 atoms, 30 k-points, cell with vacuum) on 16 vCPUs, summing to 59 min.", "r²SCAN single point, 3 runs (22 atoms, spin-polarised): from 31 s (48 k-points) to 63 s (60 k-points) on 4 vCPUs (AMD EPYC), summing to 2.3 min.", "r²SCAN single point with band energies, 3 runs (spin-polarised, cell with vacuum): from 1.8 min (66 atoms, 12 k-points, bands at 17 k-points) to 16 min (132 atoms, 30 k-points, bands at 14 k-points) on 16 vCPUs (AMD EPYC), summing to 20 min.", "r²SCAN single point with band energies (22 atoms, 24 k-points, bands at 1 k-point, spin-polarised): 17 s on 4 vCPUs (AMD EPYC).", "HSE06 single point with band energies (22 atoms, 24 k-points, bands at 2 k-points, spin-polarised): 94 s on 16 vCPUs (AMD EPYC).", "HSE06 single point, 3 runs (spin-polarised, cell with vacuum): from 74 s (44 atoms, 4 k-points) to 18 min (88 atoms, 6 k-points) on 16 vCPUs (AMD EPYC), summing to 21 min.", "Together these used 42 vCPU-hours.", "These runs were for 4 cuts of its faces together."]}}